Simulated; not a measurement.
{"step": "SiH2CH3* → SiHCH3* + H*", "face": "CoSi(100)", "about": "Part of a network of reactions for the thermal atomic layer deposition of CoSi on itself. The slab was cut from the crystal at rev-vdW-DF2's lattice (a = 4.419 Å), and is 7.5 Å thick, with its lowest 50% of atoms held and Co and Si outermost. In rev-vdW-DF2 it had the lowest surface energy, by only 1 to 3%, of 29 endings of 6 low-index faces that aren't polar, each in its smallest cell, at chemical potentials midway between those of the film's equilibria with its two neighbouring solids. In rev-vdW-DF2's tests of this slab with Cl, CO and an adatom, a finer k-mesh than the energies' moved an energy of adsorption by up to 0.008 eV (0.5%), a wider cell (where the site was the same) by 0.005 eV (0.3%), and more held layers by 0.01 eV (0.7%), where the percentages are of those energies' mean size. The clean slab has no moment in rev-vdW-DF2, but r²SCAN+rVV10 has a magnetic state that is 20 meV an atom lower, which isn't used.", "method": "Plane-wave PAW DFT in our DFT code. rev-vdW-DF2 made the structures and vibrations, from starts that learned potentials proposed, and r²SCAN+rVV10, optB88-vdW and RPBE are single points on those structures. optB88-vdW is close kin to rev-vdW-DF2, so their agreement shows little, and RPBE has no dispersion, so it binds large fragments too weakly. A star marks what is adsorbed. Each fragment is alone in its cell on a clean face, where a film that grows is crowded and rough. Energies are electronic, with no zero-point energy unless they say so. The slab is Co48Si48, with its lowest 48 atoms held, in a cell of 1.17 nm² by 25 Å, with a dipole correction. Its k-mesh is 2×2 shifted for structures and 3×3 for energies, which are extrapolated from a Gaussian smearing of 0.2 eV. Each energy had a search for lower electronic states. rev-vdW-DF2's also tested for a magnet, and the other methods have spin only where it found one. Wavenumbers are with the slab held still, so by the reduced mass the stretch of a bond to one of its atoms is too low, by up to about half where that atom is much the lighter. Reactants and products are each at their lowest found, and apart, from runs that aren't among those timed here. Atoms count as bonded within 1.22 times the sum of their covalent radii plus 0.1 Å, and hollows of different stacking aren't told apart.", "search": "The learned potential PET-MAD began 18 scans and 40 guesses with the bonds half made, and refined the lowest, which it also tried at 24 other places. Another learned potential climbed from 32 copies of the lowest tops. DFT tried 3 of the lowest paths, and a lower one may exist. Moves between sites and conformers are taken to be faster than the step. One calculator jumped between all these structures, which is the likely cause of any warning on its trajectory's energy.", "known_errors": ["Against 15 barriers of small molecules on Ru, Rh, Ir and NiAl, derived from measurements (three are those of functionals that match molecular beams, one of them RPBE), the mean absolute error was 0.41 eV (46% of the mean size) in rev-vdW-DF2, 0.50 (55%) in r²SCAN+rVV10, 0.35 (39%) in optB88-vdW and 0.16 (18%) in RPBE. On average rev-vdW-DF2 put the 7 from the gas 0.56 eV (77%) too low, the 5 splittings on the surface 0.29 eV (31%) too low and the 3 recombinations 0.28 eV (22%) too high. In rev-vdW-DF2, 29 differences between them of over 0.2 eV (0.87 on average) were 58% off, and 86% had the right sign. So rev-vdW-DF2 missed our pass mark (0.2 eV and 25%, with differences under 50% off and 85% right in sign). RPBE met it. Trends between faces are barely tested. No measured case had a halogen, a precursor or a large ligand, or was on Mo or a silicide.", "A random 162 steps were searched again on PET-MAD alone, about three times as hard and from another seed. In rev-vdW-DF2 its top was over 0.1 eV lower (about 14% of a typical barrier) in 24, and that much higher in 11. Only 10 of the lower ones were converged saddles that lead to the products, and those were at most 0.5 eV lower.", "As a test of the program alone, VASP made r²SCAN+rVV10 single points on the same structures for 1099 steps of smaller fragments without spin. Its barriers differed from our DFT code's by a mean 0.004 eV (0.6% of their mean size), and by at most 0.03."], "outcome": "The top is a saddle that was converged on DFT's forces, with a negative curvature along its mode. DFT relaxations from its two sides gave the structures before and after it. Those could stop at 0.05 eV/Å, so either may be a shelf and no true minimum.", "top_above_the_reactants_eV": {"rev-vdW-DF2": 0.13, "r²SCAN+rVV10": 0.08, "optB88-vdW": 0.18, "RPBE": 0.09, "range": "0.10 eV, 83% of their mean size (0.10 eV without RPBE)"}, "reaction_energy_eV": {"rev-vdW-DF2": -0.05, "r²SCAN+rVV10": -0.12, "optB88-vdW": 0.0, "RPBE": -0.06, "range": "0.12 eV, of values near zero (0.12 eV without RPBE)", "signs": "too near zero to tell"}, "rates": {"about": "By transition-state theory, at kT/h over the highest in free energy of the top and the two sides, with no tunnelling, diffusion or count of equivalent paths. Where two fragments meet, a constant is per site, and is to be multiplied by both coverages. The adsorbate's atoms vibrate harmonically on a rigid slab, with imaginary modes and those under 50 cm⁻¹ raised to that, which understates the entropy of what is loosely bound.", "°C": [200, 300, 400], "forward": {"rev-vdW-DF2_zero_point_change_to_the_top_eV": -0.08, "rev-vdW-DF2_prefactor_over_the_top_at_300_°C_per_s": "6.2e+12", "log10_rate_constant_per_s": {"rev-vdW-DF2": [12.2, 12.4, 12.5], "r²SCAN+rVV10": [12.7, 12.8, 12.8], "optB88-vdW": [11.7, 11.9, 12.1], "RPBE": [12.6, 12.7, 12.8], "range": [1.0, 0.9, 0.7], "range_without_RPBE": [1.0, 0.9, 0.7]}}, "backward": {"rev-vdW-DF2_zero_point_change_to_the_top_eV": -0.04, "rev-vdW-DF2_prefactor_over_the_top_at_300_°C_per_s": "1.0e+13", "log10_rate_constant_per_s": {"rev-vdW-DF2": [11.5, 11.8, 12.1], "r²SCAN+rVV10": [11.3, 11.6, 11.9], "optB88-vdW": [11.5, 11.9, 12.1], "RPBE": [11.8, 12.1, 12.3], "range": [0.5, 0.5, 0.4], "range_without_RPBE": [0.2, 0.3, 0.2]}}}, "in_rev-vdW-DF2": {"apart": {"SiH2CH3*": "Si to 2 Co and 2 Si; H to 1 Co", "SiHCH3*": "Si to 2 Co and 1 Si; H to 1 Co", "H*": "H to 1 Co and 1 Si"}, "along_the_path": {"before": {"eV_against_the_top_on_the_structures_mesh": -0.05, "parting_Si5–H7_Å": 1.75, "bonded": "Si to 3 Co and 2 Si; H to 1 Co (×2)"}, "top": {"eV_against_the_top_on_the_structures_mesh": 0.0, "parting_Si5–H7_Å": 2.21, "bonded": "Si to 3 Co and 2 Si; H to 1 Co (×2)"}, "after": {"eV_against_the_top_on_the_structures_mesh": -0.03, "parting_Si5–H7_Å": 2.88, "bonded": "Si to 3 Co and 2 Si; H to 1 Co (×2)"}}, "at_the_top": {"bonds_to_the_slab_Å": {"Si5–Co(s)": [2.34, 2.44, 2.52], "Si5–Si(s)": [2.42, 2.48], "H6–Co(s)": [1.56], "H7–Co(s)": [1.52]}, "own_bonds_Å": {"C1–H2": 1.1, "C1–H3": 1.1, "C1–H4": 1.1, "C1–Si5": 1.88, "Si5–H6": 1.85}, "bader_charge_e": 0.04, "bader_charges_e": {"C1": -0.7, "H2": 0.03, "H3": 0.03, "H4": 0.03, "Si5": 1.22, "H6": -0.34, "H7": -0.23}, "work_function_eV": {"clean": 4.79, "with_it": 4.56}, "d_band_centre_of_the_bonded_atoms_when_clean_eV": -1.15, "largest_move_of_a_slab_atom_Å": 0.38, "wavenumbers_cm-1": "240i 109 131 146 178 247 268 416 444 653 697 750 787 1220 1390 1398 1708 1785 2944 3023 3037", "structure_Å": "C1 0.00 0.00 2.95; H2 -0.57 0.62 3.66; H3 -0.27 -1.05 3.11; H4 1.07 0.14 3.13; Si5 -0.45 0.47 1.18; H6 -2.26 0.27 1.54; H7 0.04 2.58 1.63; Co(s) 0.04 -0.84 -0.82; Si(s) -1.12 1.42 -0.93; Si(s) 1.72 0.63 -0.02; Co(s) 0.43 2.60 0.16; Co(s) -2.39 -0.19 0.06"}}, "run_times": ["a search for a fragment's poses with the learned potential PET-MAD (103 atoms): 288 s on 16 vCPUs (AMD EPYC).", "a search for a step's saddles with the learned potential PET-MAD (103 atoms): 957 s on 16 vCPUs (AMD EPYC).", "rev-vdW-DF2 search for a saddle and its ends in our DFT code, with the learned potential PET-MAD choosing the steps (103 atoms): 1,188 s on 16 vCPUs (AMD EPYC).", "rev-vdW-DF2 relaxation of a slab in our DFT code (96 atoms): 26 s on 16 vCPUs (AMD EPYC).", "rev-vdW-DF2 single point on a slab in our DFT code, with a search for lower electronic states, 3 runs (96 to 103 atoms): 18 to 627 s each on 16 vCPUs (AMD EPYC).", "r²SCAN+rVV10 single point on a slab in our DFT code, with a search for lower electronic states, 2 runs (96 to 103 atoms): 173 to 203 s each on 16 vCPUs (AMD EPYC).", "optB88-vdW single point on a slab in our DFT code, with a search for lower electronic states, 2 runs (96 to 103 atoms): 42 to 51 s each on 16 vCPUs (AMD EPYC).", "RPBE single point on a slab in our DFT code, with a search for lower electronic states, 2 runs (96 to 103 atoms): 36 to 62 s each on 16 vCPUs (AMD EPYC).", "searches for saddles and their ends with a learned potential, and not DFT (103 atoms): 20 s on one shared H100.", "rev-vdW-DF2 force constants of an adsorbate by finite differences in our DFT code, 2 runs (103 atoms): 305 to 637 s each on 16 vCPUs (AMD EPYC)."]}